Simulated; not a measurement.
{"formula": "Hf2ZrNi2AuZn3", "space_group": "Amm2", "property": "orbital make-up of the electronic states", "method": {"name": "r²SCAN, with Löwdin's projections of the states", "program": "our DFT code", "known_error": "In our tests on 61 crystals, our DFT code and VASP agreed within 0.05 eV on a centre and 1 point on a share nine times in ten, but another choice of orbitals often changes a share by 10 to 60% of itself, and typically moves a centre by 0.1 eV, or by 0.3 for an early metal's d and 0.7 for a metal's p."}, "notes": ["Our DFT code projects the states on free atoms' orbitals, made orthogonal by Löwdin's method, and our own script averages over energy, so counts and shares are approximate.", "A shell's centre is the mean energy of the middle 80% of its filled states, over all its element's atoms, and its marks are the means around their 10% and 90% points. Its count includes its share of the bonds, so a formally empty shell has one too.", "In our tests against measurement (in arXiv:1505.05245 and arXiv:2007.11150), r²SCAN put the d states of Zn and Cd 1.6 to 3.2 eV too high.", "Energies are from the Fermi level, and states are counted down to −12 eV, or −17 for Hf 5d, Zr 4d and Zn 3d. A shell may have gaps between its marks, so its centre is a mean and needn't be a level. Weight in a distant band can pull a mark far out, and the centre too.", "Densities of states are of both spins, and are converged to about 5%, except beside narrow peaks and in dips. Those at the Fermi level are averaged over about 0.1 eV, so beside a steep edge they take in its tail.", "The rest of the states lies in shells that aren't named, such as most elements' outer s, or in no orbital, as between the atoms. Most metals' empty p shells aren't projected on, so their neighbours' counts and shares take in part of that weight.", "These states are calculated without spin–orbit coupling, which would split Au 5d and Hf 5d."], "values": {"filled_shells": {"Hf 5d": {"electrons_per_atom": 3.4, "centre_eV": -2.36, "lower_mark_eV": -5.8, "upper_mark_eV": -0.4}, "Zr 4d": {"electrons_per_atom": 3.4, "centre_eV": -2.2, "lower_mark_eV": -5.5, "upper_mark_eV": -0.4}, "Ni 3d": {"electrons_per_atom": 8.8, "centre_eV": -2.3, "lower_mark_eV": -3.2, "upper_mark_eV": -1.3}, "Au 5d": {"electrons_per_atom": 9.6, "centre_eV": -5.56, "lower_mark_eV": -7.4, "upper_mark_eV": -4.1}, "Zn 3d": {"electrons_per_atom": 9.9, "centre_eV": -7.41, "lower_mark_eV": -7.7, "upper_mark_eV": -6.7}}, "states_at_the_fermi_level_per_eV_per_atom": 0.56, "mean_states_per_eV_per_atom_in_ranges_from_the_fermi_level": {"−1.5 to 0 eV": 0.62, "−0.3 to 0 eV": 0.57, "0 to 0.3 eV": 0.59, "0 to 1.5 eV": 0.48}, "shares_at_the_fermi_level_percent": {"Hf 5d": 33, "Zr 4d": 18, "Ni 3d": 14, "Au 5d": 1, "Zn 3d": 1, "the rest": 34}, "states_at_the_fermi_level_per_eV_per_atom_of_its_element": {"Hf 5d": 0.81, "Zr 4d": 0.89, "Ni 3d": 0.34, "Au 5d": 0.069, "Zn 3d": 0.01}}, "structure": {"cell": {"a": 3.407, "b": 12.16, "c": 6.989}, "sites": [["Hf", "4d", 0, 0.2045, 0], ["Zr", "2a", 0, 0, 0.3866], ["Ni", "4e", 0.5, 0.1677, 0.2951], ["Au", "2a", 0, 0, 0.7967], ["Zn", "2b", 0.5, 0, 0.0741], ["Zn", "4e", 0.5, 0.14, 0.6569]], "relaxed_in": "r²SCAN", "starting_structure": "a calculated one from the Open Quantum Materials Database"}, "ground_state": {"method": "r²SCAN", "program": "our DFT code", "energy_above_hull_meV_per_atom": 10, "magnetic_order": "none"}, "notes_on_the_results": {"notes": ["Within 1.5 eV of the Fermi level the density of states, per eV and atom and averaged over about 0.1 eV, is highest (0.80) at the upper end of that range. Within 1.5 eV of the Fermi level it is lowest (0.25) at +1.10 eV."]}, "run_times": {"this_property": ["Our DFT code, r²SCAN single point with density of states (9 atoms, 360 k-points, 2,299-point k-mesh for the density of states): 60 s on 16 vCPUs (AMD EPYC)."]}}